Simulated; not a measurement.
{"formula": "MgCoRu2C", "space_group": "P4/mmm", "property": "electric field gradients and quadrupole couplings", "method": {"name": "r²SCAN", "program": "dft", "known_error": "In our tests on 74 crystals, none a known magnet or with a U, 83 quadrupole couplings lay typically 10% from the measured ones, but small ones can be far off, and in four salts with nearly degenerate d orbitals Fe's Mössbauer splittings were mostly 1.6 to 3 times too large."}, "notes": ["The gradients are for atoms at rest. Vzz is the tensor's principal value of largest size. A coupling is the size of eQVzz/h, for the isotope's tabulated quadrupole moment Q (Stone, IAEA, INDC(NDS)-0833, 2021).", "The gradients are those of the magnetic state, whose order, uneven filling of the orbitals or slight distortion can give a site a gradient or an asymmetry that the structure's symmetry forbids. Where it makes a site's atoms differ, the largest is given. An NQR line leaves out the hyperfine field of that order, which would split it.", "The remaining notes are on the crystal's structure and ground state.", "r²SCAN puts the magnetic metals Cr, Fe and Co too low in energy beside many of their compounds, so one that has been made can seem unstable, most of all where that element is among its competing phases.", "r²SCAN can give a metal moments that are too large, or that the real one lacks, and can choose the wrong order."], "caution": "Some of these results are doubtful; see the notes after them.", "values": {"sites": {"Mg": {"Vzz_1e21_V_per_m2": -0.78, "asymmetry": 0.0, "isotope": "25Mg", "quadrupole_coupling_size_MHz": 3.74, "highest_NQR_line_MHz": 1.12}, "Co": {"Vzz_1e21_V_per_m2": -2.09, "asymmetry": 0.0, "Vzz_axis": "along c (towards a neighbouring C)", "isotope": "59Co", "quadrupole_coupling_size_MHz": 21.3, "highest_NQR_line_MHz": 4.56}, "Ru": {"Vzz_1e21_V_per_m2": 9.81, "asymmetry": 0.74, "isotope": "101Ru", "quadrupole_coupling_size_MHz": 109, "highest_NQR_line_MHz": 30.1}, "C": {"Vzz_1e21_V_per_m2": 0.75, "asymmetry": 0.0}}}, "structure": {"cell": {"a": 4.042, "c": 3.793}, "sites": [["Mg", "1a", 0, 0, 0], ["Co", "1c", 0.5, 0.5, 0], ["Ru", "2e", 0, 0.5, 0.5], ["C", "1d", 0.5, 0.5, 0.5]], "relaxed_in": "r²SCAN", "starting_structure": "a calculated one from the Alexandria database"}, "ground_state": {"method": "r²SCAN", "program": "dft", "energy_above_hull_meV_per_atom": 92, "magnetic_order": "antiferromagnetic"}, "notes_on_the_results": {"notes": ["By Löwdin's projections, Co's d orbitals hold 7.72 electrons, and dxy + dx²−y² − (dxz + dyz)/2 − dz² is +0.28, with z along the axis of Vzz. These counts move charge from anions to cations, so they compare only between sites with like neighbours, and to about 0.03 electron. A positive imbalance makes Vzz more positive, but uneven p orbitals, which aren't counted, often outweigh it.", "At Mg, Ru and C, a coarser mesh of k-points may change the gradient by up to a quarter, or by 0.04 × 10²¹ V/m² where it is small."]}, "run_times": {"this_property": ["r²SCAN single point with electric field gradients, 2 runs (10 atoms, spin-polarised): 41 s (2,940 k-points) and 61 s (1,536 k-points) on 16 vCPUs (AMD EPYC).", "r²SCAN single point (10 atoms, 648 k-points, spin-polarised): 2.2 min on 4 vCPUs (Intel Xeon).", "Together these used 36 vCPU-minutes."]}}